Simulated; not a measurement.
{"formula": "V7Ge", "space_group": "Pm-3", "property": "Bader charges", "method": {"name": "r²SCAN, with Bader's analysis of the density", "program": "our DFT code", "known_error": "In our tests on over 100 crystals, our DFT code's and VASP's mean charges of an element differed by 0.01 e in the median, and by about 0.3 e at most, in perchlorates, where our DFT code's match a calculation with all the electrons."}, "notes": ["Sites are numbered by element in the order of the structure's list, and are given only where an element's atoms differ by 0.05 e or more.", "A Bader charge is not an oxidation state: in a salt it's usually smaller, and in an alloy it also counts how the atoms share the space.", "Our own script averages the atoms' charges, and gives any maximum of the density on a bond between two like atoms of a non-metal or metalloid to those atoms.", "Electrons between the atoms, as in an electride, count as an atom's unless the density has a maximum there."], "values": {"mean_charges_e": {"V": 0.2, "Ge": -1.4}, "charges_of_unlike_sites_e": {"V1": -0.11, "V2": 0.25}, "mean_basin_volumes_Å3": {"V": 12.6, "Ge": 18.5}}, "structure": {"cell": {"a": 4.74}, "sites": [["V", "1a", 0, 0, 0], ["V", "6f", 0.2441, 0, 0.5], ["Ge", "1b", 0.5, 0.5, 0.5]], "relaxed_in": "r²SCAN", "starting_structure": "a calculated one, made by putting other elements into a structure from the Materials Project or the Crystallography Open Database and relaxing it with the learned potential PET-OMat"}, "ground_state": {"method": "r²SCAN", "program": "our DFT code", "energy_above_hull_meV_per_atom": 0, "magnetic_order": "none"}, "run_times": {"this_property": ["Our DFT code, r²SCAN single point with Bader charges (8 atoms, 864 k-points): 20 s on 4 vCPUs (AMD EPYC)."]}}